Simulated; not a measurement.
{"pair": "Si–Ba", "atomic_numbers": [14, 56], "series": ["Short-range repulsion between Si and another atom", "Short-range repulsion between Ba and another atom"], "about": "The energy of two neutral atoms as they're pushed together, over that of the separate atoms in the same method. It sets how an ion scatters and slows in plasma etching, sputtering and implantation. Each value is that of the lowest electronic state found with the nuclei at rest. A real collision can be too fast to stay in that state, and can eject electrons, and in a solid the neighbours change the last few eV.", "method": "All-electron calculations in PySCF, spin-unrestricted, with scalar relativity (spin-free X2C), Gaussian nuclei, density fitting and no spin–orbit coupling. The basis is Dyall's uncontracted all-electron triple-zeta one, to which we added even-tempered diffuse functions, and d and f functions in its gaps. It has no counterpoise correction. Of the functionals, r²SCAN is the main one, and only ωB97M-V has a term for dispersion.", "search": "At each distance r²SCAN searched the spins and the numbers of filled σ, π, δ and φ orbitals, in the like double-zeta basis, with real orbitals and the symmetry C2v. It moved one electron at a time, tried the neighbouring distances' configurations and orbitals, and tried opposite spins on the two atoms. The other methods ranked up to twelve of its configurations within 2 eV of its lowest, in that basis. Its own lowest few and each of theirs were then run in the triple-zeta basis, where each method gives its lowest. They all start from r²SCAN's orbitals, so they can miss a state that it puts higher or lacks, as where Hartree–Fock would part the two spins further, or slide into another of the same symmetry. No solution's stability was tested, so one may be a saddle point, and too high. For each free atom, up to eight within 2 eV were run in every method. A d-block atom was also run from every high-spin filling of its s and d orbitals, and of their hybrids. Under about 100 eV, Hartree–Fock then made a like search of its own for the pair, and gives the lower of its two results. MP2 and CCSD(T) weren't run on that search's states.", "correlated_methods": "CCSD(T) is unrestricted MP2 in the triple-zeta basis, plus the difference between CCSD(T) and MP2 in the double-zeta one, without its highest empty orbitals. For the pair it's the lowest over the configurations that are lowest in r²SCAN, ωB97M-V or MP2. A run with an amplitude over 0.6 has broken down, and isn't counted, for the pair or for an atom. CCSD(T) also needs the same Hartree–Fock determinant in both bases. So under 100 eV it isn't given where a jump in the difference between their MP2 correlation energies suggests otherwise, as at about 0.2% of points. MP2 and CCSD(T) correlate the outer 14 of the 70 electrons, and are given only at distances where a gap still lies between those and the rest. In MP2 tests of four heavy pairs that freeze shallow shells, that raised the repulsion by up to 4% at 20 to 110 eV, and by up to 16% at a few eV.", "formulas": "ZBL, Kr–C and Molière aren't calculations of this pair. They're the general screened Coulomb formulas that simulators of sputtering and implantation use, with the last two on Firsov's screening length, as in SDTrimSP's manual (Mutzke et al., report IPP 2019-02).", "numerical_checks": "A sample of 89 pairs was searched again, about twice as widely. Atoms with open d shells are the hardest to search, and there is one such atom in 39 of those pairs, and two in 14. Of the sample's 1845 distances, the second search was over 0.05 eV lower at 5 (at worst by 0.08 eV, for Mg–La at 2.2 Å, or 4% of its energy of 2.11 eV), and the first at 4 (at worst by 0.12 eV, for Br–Zr at 2 Å, or 7.1% of its energy of -1.67 eV). At 24 test geometries of 12 pairs, a much finer grid, exact integrals on the same density, and dropping fewer nearly dependent functions each moved r²SCAN's repulsion by at most 0.004 eV, and at most 0.7%.", "lab_check": "This sort of pair hasn't been checked against measurements, which we have only for pairs of noble gases. Pairs of noble gases missed our check against 26 curves of 14 pairs, which were fitted to the scattering of fast beams between 1954 and 1974, and mostly come from one review (Leonas, Sov. Phys. Usp. 15, 266 (1973)). At the middles of those curves, from 0.4 to 78 eV, r²SCAN's closest approach is off by a mean 5.4% (the mark was 5%, the signed mean is +3.7% and the worst 13%), CCSD(T)'s by 5.4% and the ZBL formula's by 9.7%. In its changes between pairs, of a mean 0.61 Å, r²SCAN is off by 21% (the mark was a third), with the right sign in 219 of the 222 over 0.1 Å.", "free_atoms_in_r²SCAN": {"Si": {"spin": 2, "highest_filled_level_eV": -4.9}, "Ba": {"spin": 0, "highest_filled_level_eV": -3.21}}, "energies_eV": [{"distance_Å": 0.25, "r²SCAN": 8177.1, "LDA": 8157.7, "PBE0": 8174.8, "ωB97M-V": 8179.4, "Hartree–Fock": 8194.6, "ZBL": 8330.3, "Kr–C": 8083.4, "Molière": 8085.7}, {"distance_Å": 0.3, "r²SCAN": 5445.4, "LDA": 5429.2, "PBE0": 5444.1, "ωB97M-V": 5448.4, "Hartree–Fock": 5462.9, "ZBL": 5412.6, "Kr–C": 5279.0, "Molière": 5467.1}, {"distance_Å": 0.35, "r²SCAN": 3716.1, "LDA": 3701.4, "PBE0": 3714.9, "ωB97M-V": 3718.8, "Hartree–Fock": 3732.5, "ZBL": 3670.0, "Kr–C": 3590.1, "Molière": 3868.6}, {"distance_Å": 0.4, "r²SCAN": 2598.7, "LDA": 2586.0, "PBE0": 2597.9, "ωB97M-V": 2601.2, "Hartree–Fock": 2615.5, "ZBL": 2572.8, "Kr–C": 2518.2, "Molière": 2826.6}, {"distance_Å": 0.45, "r²SCAN": 1881.2, "LDA": 1869.9, "PBE0": 1880.9, "ωB97M-V": 1883.8, "Hartree–Fock": 1898.2, "ZBL": 1852.6, "Kr–C": 1810.7, "Molière": 2113.5}, {"distance_Å": 0.5, "r²SCAN": 1407.4, "LDA": 1397.1, "PBE0": 1407.4, "ωB97M-V": 1409.8, "Hartree–Fock": 1424.0, "ZBL": 1363.7, "Kr–C": 1329.0, "Molière": 1607.6}, {"distance_Å": 0.6, "r²SCAN": 836.7, "LDA": 828.7, "PBE0": 836.9, "ωB97M-V": 838.5, "Hartree–Fock": 850.1, "MP2": 847.0, "CCSD(T)": 847.6, "ZBL": 778.0, "Kr–C": 752.4, "Molière": 964.2}, {"distance_Å": 0.7, "r²SCAN": 506.7, "LDA": 500.8, "PBE0": 507.1, "ωB97M-V": 508.5, "Hartree–Fock": 517.4, "MP2": 514.2, "CCSD(T)": 514.7, "ZBL": 467.7, "Kr–C": 448.7, "Molière": 597.8}, {"distance_Å": 0.8, "r²SCAN": 320.0, "LDA": 315.8, "PBE0": 320.7, "ωB97M-V": 321.8, "Hartree–Fock": 328.8, "MP2": 326.0, "CCSD(T)": 326.3, "ZBL": 292.2, "Kr–C": 278.1, "Molière": 379.0}, {"distance_Å": 0.9, "r²SCAN": 214.1, "LDA": 211.1, "PBE0": 214.9, "ωB97M-V": 215.8, "Hartree–Fock": 221.2, "MP2": 218.9, "CCSD(T)": 219.1, "ZBL": 188.1, "Kr–C": 177.6, "Molière": 244.3}, {"distance_Å": 1.0, "r²SCAN": 149.6, "LDA": 147.3, "PBE0": 150.3, "ωB97M-V": 151.3, "Hartree–Fock": 155.5, "MP2": 153.5, "CCSD(T)": 153.7, "ZBL": 124.1, "Kr–C": 116.0, "Molière": 159.4}, {"distance_Å": 1.1, "r²SCAN": 106.4, "LDA": 103.9, "PBE0": 106.6, "ωB97M-V": 107.2, "Hartree–Fock": 111.7, "MP2": 108.8, "CCSD(T)": 108.9, "ZBL": 83.62, "Kr–C": 77.03, "Molière": 105.1}, {"distance_Å": 1.2, "r²SCAN": 73.49, "LDA": 71.37, "PBE0": 73.67, "ωB97M-V": 74.15, "Hartree–Fock": 78.39, "MP2": 75.6, "CCSD(T)": 75.82, "ZBL": 57.37, "Kr–C": 51.86, "Molière": 69.91}, {"distance_Å": 1.3, "r²SCAN": 50.02, "LDA": 48.27, "PBE0": 50.21, "ωB97M-V": 50.62, "Hartree–Fock": 54.45, "MP2": 51.86, "CCSD(T)": 52.11, "ZBL": 40.02, "Kr–C": 35.28, "Molière": 46.81}, {"distance_Å": 1.4, "r²SCAN": 33.48, "LDA": 32.05, "PBE0": 33.68, "ωB97M-V": 34.05, "Hartree–Fock": 37.48, "MP2": 35.06, "CCSD(T)": 35.33, "ZBL": 28.34, "Kr–C": 24.2, "Molière": 31.53}, {"distance_Å": 1.5, "r²SCAN": 22.02, "LDA": 20.88, "PBE0": 22.24, "ωB97M-V": 22.58, "Hartree–Fock": 25.69, "MP2": 23.4, "CCSD(T)": 23.68, "ZBL": 20.35, "Kr–C": 16.71, "Molière": 21.35}, {"distance_Å": 1.6, "r²SCAN": 14.19, "LDA": 13.27, "PBE0": 14.43, "ωB97M-V": 14.75, "Hartree–Fock": 17.61, "MP2": 15.42, "CCSD(T)": 15.69, "ZBL": 14.8, "Kr–C": 11.61, "Molière": 14.52}, {"distance_Å": 1.8, "r²SCAN": 5.278, "LDA": 4.649, "PBE0": 5.561, "ωB97M-V": 5.882, "Hartree–Fock": 8.392, "MP2": 6.313, "CCSD(T)": 6.566, "ZBL": 8.1, "Kr–C": 5.676, "Molière": 6.791}, {"distance_Å": 2.0, "r²SCAN": 1.239, "LDA": 0.752, "PBE0": 1.529, "ωB97M-V": 1.856, "Hartree–Fock": 4.13, "MP2": 2.145, "CCSD(T)": 2.355, "ZBL": 4.611, "Kr–C": 2.814, "Molière": 3.216}, {"distance_Å": 2.2, "r²SCAN": -0.51, "LDA": -0.924, "PBE0": -0.236, "ωB97M-V": 0.07, "Hartree–Fock": 2.138, "MP2": 0.3, "CCSD(T)": 0.443, "ZBL": 2.709, "Kr–C": 1.41, "Molière": 1.539}, {"distance_Å": 2.4, "r²SCAN": -1.459, "LDA": -1.561, "PBE0": -1.08, "ωB97M-V": -0.61, "Hartree–Fock": 0.504, "MP2": -0.392, "CCSD(T)": -0.33, "ZBL": 1.632, "Kr–C": 0.713, "Molière": 0.742}], "closest_approach": {"about": "The turning point of a head-on collision with that energy in the centre-of-mass frame, by interpolating each method's energies.", "values": [{"energy_eV": 1, "distance_Å": {"r²SCAN": 2.02, "LDA": 1.98, "PBE0": 2.045, "ωB97M-V": 2.074, "Hartree–Fock": 2.32, "MP2": 2.101, "CCSD(T)": 2.122, "ZBL": 2.601, "Kr–C": 2.3, "Molière": 2.318}, "formulas'_errors_in_%_of_r²SCAN's_distance": {"ZBL": 28.8, "Kr–C": 13.9, "Molière": 14.8}, "of_the_methods_but_Hartree–Fock": {"spread_in_%_of_r²SCAN's_distance": 7.0, "against_ZBL": "all stop the atoms closer together"}}, {"energy_eV": 3, "distance_Å": {"r²SCAN": 1.892, "LDA": 1.866, "PBE0": 1.907, "ωB97M-V": 1.925, "Hartree–Fock": 2.106, "MP2": 1.944, "CCSD(T)": 1.958, "ZBL": 2.161, "Kr–C": 1.982, "Molière": 2.019}, "formulas'_errors_in_%_of_r²SCAN's_distance": {"ZBL": 14.2, "Kr–C": 4.7, "Molière": 6.7}, "of_the_methods_but_Hartree–Fock": {"spread_in_%_of_r²SCAN's_distance": 4.8, "against_ZBL": "all stop the atoms closer together"}}, {"energy_eV": 10, "distance_Å": {"r²SCAN": 1.675, "LDA": 1.659, "PBE0": 1.68, "ωB97M-V": 1.687, "Hartree–Fock": 1.752, "MP2": 1.7, "CCSD(T)": 1.706, "ZBL": 1.728, "Kr–C": 1.641, "Molière": 1.698}, "formulas'_errors_in_%_of_r²SCAN's_distance": {"ZBL": 3.2, "Kr–C": -2.0, "Molière": 1.4}, "of_the_methods_but_Hartree–Fock": {"spread_in_%_of_r²SCAN's_distance": 2.8, "against_ZBL": "all stop the atoms closer together"}}, {"energy_eV": 30, "distance_Å": {"r²SCAN": 1.427, "LDA": 1.416, "PBE0": 1.428, "ωB97M-V": 1.431, "Hartree–Fock": 1.459, "MP2": 1.439, "CCSD(T)": 1.441, "ZBL": 1.383, "Kr–C": 1.343, "Molière": 1.413}, "formulas'_errors_in_%_of_r²SCAN's_distance": {"ZBL": -3.0, "Kr–C": -5.9, "Molière": -1.0}, "of_the_methods_but_Hartree–Fock": {"spread_in_%_of_r²SCAN's_distance": 1.8, "against_ZBL": "all stop the atoms farther apart"}}, {"energy_eV": 100, "distance_Å": {"r²SCAN": 1.117, "LDA": 1.111, "PBE0": 1.118, "ωB97M-V": 1.119, "Hartree–Fock": 1.132, "MP2": 1.124, "CCSD(T)": 1.124, "ZBL": 1.054, "Kr–C": 1.036, "Molière": 1.112}, "formulas'_errors_in_%_of_r²SCAN's_distance": {"ZBL": -5.7, "Kr–C": -7.3, "Molière": -0.5}, "of_the_methods_but_Hartree–Fock": {"spread_in_%_of_r²SCAN's_distance": 1.2, "against_ZBL": "all stop the atoms farther apart"}}, {"energy_eV": 300, "distance_Å": {"r²SCAN": 0.815, "LDA": 0.812, "PBE0": 0.816, "ωB97M-V": 0.817, "Hartree–Fock": 0.822, "MP2": 0.82, "CCSD(T)": 0.82, "ZBL": 0.794, "Kr–C": 0.784, "Molière": 0.853}, "formulas'_errors_in_%_of_r²SCAN's_distance": {"ZBL": -2.6, "Kr–C": -3.9, "Molière": 4.6}, "of_the_methods_but_Hartree–Fock": {"spread_in_%_of_r²SCAN's_distance": 1.0, "against_ZBL": "all stop the atoms farther apart"}}, {"energy_eV": 1000, "distance_Å": {"r²SCAN": 0.565, "LDA": 0.563, "PBE0": 0.565, "ωB97M-V": 0.565, "Hartree–Fock": 0.568, "ZBL": 0.554, "Kr–C": 0.549, "Molière": 0.593}, "formulas'_errors_in_%_of_r²SCAN's_distance": {"ZBL": -1.9, "Kr–C": -2.9, "Molière": 4.9}, "of_the_methods_but_Hartree–Fock": {"spread_in_%_of_r²SCAN's_distance": 0.4, "against_ZBL": "all stop the atoms farther apart"}}, {"energy_eV": 3000, "distance_Å": {"r²SCAN": 0.3794, "LDA": 0.3788, "PBE0": 0.3793, "ωB97M-V": 0.3795, "Hartree–Fock": 0.3802, "ZBL": 0.3779, "Kr–C": 0.3748, "Molière": 0.3902}, "formulas'_errors_in_%_of_r²SCAN's_distance": {"ZBL": -0.4, "Kr–C": -1.2, "Molière": 2.8}, "of_the_methods_but_Hartree–Fock": {"spread_in_%_of_r²SCAN's_distance": 0.2, "against_ZBL": "all stop the atoms farther apart"}}]}, "momentum_transfer_cross_section": {"about": "The classical scattering integral of 1 − cos θ over the impact area, at that energy in the centre-of-mass frame, by our own quadrature. A calculated curve counts only where it's positive, so the pair's attraction is left out. The nuclear stopping is the energy that the moving atom loses to one at rest, integrated over the impact area, and so is that area times half its loss in a head-on collision. It's for the elements' mean masses, and leaves out electronic stopping.", "values": [{"energy_eV": 100, "area_Å²": {"r²SCAN": 4.65, "LDA": 4.6, "PBE0": 4.65, "ωB97M-V": 4.66, "MP2": 4.7, "CCSD(T)": 4.71, "ZBL": 4.12, "Kr–C": 3.97, "Molière": 4.51}, "formulas'_errors_in_%_of_r²SCAN's_area": {"ZBL": -11.4, "Kr–C": -14.7, "Molière": -3.1}, "nuclear_stopping": {"Si on Ba": {"energy_in_the_laboratory_eV": 120, "eV_Å²": {"r²SCAN": 158.0, "ZBL": 140.0}}, "Ba on Si": {"energy_in_the_laboratory_eV": 589, "eV_Å²": {"r²SCAN": 773.0, "ZBL": 685.0}}}}, {"energy_eV": 300, "area_Å²": {"r²SCAN": 2.64, "LDA": 2.62, "PBE0": 2.65, "ωB97M-V": 2.65, "MP2": 2.67, "CCSD(T)": 2.68, "ZBL": 2.41, "Kr–C": 2.35, "Molière": 2.76}, "formulas'_errors_in_%_of_r²SCAN's_area": {"ZBL": -8.7, "Kr–C": -11.1, "Molière": 4.4}, "nuclear_stopping": {"Si on Ba": {"energy_in_the_laboratory_eV": 361, "eV_Å²": {"r²SCAN": 269.0, "ZBL": 246.0}}, "Ba on Si": {"energy_in_the_laboratory_eV": 1767, "eV_Å²": {"r²SCAN": 1320.0, "ZBL": 1200.0}}}}, {"energy_eV": 1000, "area_Å²": {"r²SCAN": 1.29, "LDA": 1.28, "PBE0": 1.29, "ωB97M-V": 1.29, "ZBL": 1.23, "Kr–C": 1.2, "Molière": 1.42}, "formulas'_errors_in_%_of_r²SCAN's_area": {"ZBL": -4.9, "Kr–C": -6.9, "Molière": 10.2}, "nuclear_stopping": {"Si on Ba": {"energy_in_the_laboratory_eV": 1205, "eV_Å²": {"r²SCAN": 438.0, "ZBL": 416.0}}, "Ba on Si": {"energy_in_the_laboratory_eV": 5890, "eV_Å²": {"r²SCAN": 2140.0, "ZBL": 2040.0}}}}, {"energy_eV": 3000, "area_Å²": {"r²SCAN": 0.609, "LDA": 0.606, "PBE0": 0.609, "ωB97M-V": 0.61, "ZBL": 0.599, "Kr–C": 0.589, "Molière": 0.666}, "formulas'_errors_in_%_of_r²SCAN's_area": {"ZBL": -1.7, "Kr–C": -3.3, "Molière": 9.3}, "nuclear_stopping": {"Si on Ba": {"energy_in_the_laboratory_eV": 3614, "eV_Å²": {"r²SCAN": 621.0, "ZBL": 610.0}}, "Ba on Si": {"energy_in_the_laboratory_eV": 17669, "eV_Å²": {"r²SCAN": 3030.0, "ZBL": 2980.0}}}}]}, "electronic_states": {"about": "In r²SCAN. The screening is the energy as a share of the bare nuclei's repulsion. The spin is the excess of electrons with one spin over those with the other, or 2S. Where S² is well over S(S + 1), the determinant mixes several spin states, and its spin needn't be the true ground state's. Other methods' spins are given where their lowest configuration's differs. A dipole is positive if the second atom's end is. The next configuration's energy is over the lowest's, and is given only where one that was run lies within 1 eV. It has to differ in its numbers of σ, π, δ or φ electrons, or of doubly filled orbitals.", "values": [{"distance_Å": 0.25, "screening": 0.181, "electrons": "27 σ, 29 π, 12 δ, 2 φ", "spin": 4, "S²": 6.0, "highest_filled_level_eV": -2.94, "dipole_D": 1.19, "next_configuration_eV": 0.12, "starts_tried": 21}, {"distance_Å": 0.3, "screening": 0.145, "electrons": "27 σ, 30 π, 12 δ, 1 φ", "spin": 4, "S²": 6.0, "highest_filled_level_eV": -3.24, "dipole_D": -0.07, "starts_tried": 22}, {"distance_Å": 0.35, "screening": 0.115, "electrons": "28 σ, 30 π, 12 δ", "spin": 2, "S²": 2.19, "highest_filled_level_eV": -2.82, "dipole_D": -3.74, "spin_in_other_methods": {"Hartree–Fock": 4}, "next_configuration_eV": 0.65, "starts_tried": 21}, {"distance_Å": 0.4, "screening": 0.0921, "electrons": "28 σ, 30 π, 12 δ", "spin": 2, "S²": 2.01, "highest_filled_level_eV": -2.91, "dipole_D": -3.55, "starts_tried": 17}, {"distance_Å": 0.45, "screening": 0.075, "electrons": "28 σ, 30 π, 12 δ", "spin": 2, "S²": 2.01, "highest_filled_level_eV": -3.04, "dipole_D": -2.93, "starts_tried": 21}, {"distance_Å": 0.5, "screening": 0.0623, "electrons": "28 σ, 30 π, 12 δ", "spin": 2, "S²": 2.01, "highest_filled_level_eV": -3.13, "dipole_D": -2.24, "next_configuration_eV": 0.15, "starts_tried": 22}, {"distance_Å": 0.6, "screening": 0.0445, "electrons": "30 σ, 29 π, 11 δ", "spin": 2, "S²": 2.01, "highest_filled_level_eV": -3.45, "dipole_D": 2.56, "spin_in_other_methods": {"Hartree–Fock": 4, "MP2": 4, "CCSD(T)": 4}, "next_configuration_eV": 0.68, "starts_tried": 22}, {"distance_Å": 0.7, "screening": 0.0314, "electrons": "30 σ, 30 π, 10 δ", "spin": 4, "S²": 6.01, "highest_filled_level_eV": -4.2, "dipole_D": 3.13, "next_configuration_eV": 0.53, "starts_tried": 19}, {"distance_Å": 0.8, "screening": 0.0227, "electrons": "30 σ, 30 π, 10 δ", "spin": 4, "S²": 6.02, "highest_filled_level_eV": -4.22, "dipole_D": 4.65, "next_configuration_eV": 0.75, "starts_tried": 18}, {"distance_Å": 0.9, "screening": 0.0171, "electrons": "30 σ, 30 π, 10 δ", "spin": 4, "S²": 6.02, "highest_filled_level_eV": -4.14, "dipole_D": 5.3, "starts_tried": 20}, {"distance_Å": 1.0, "screening": 0.0133, "electrons": "30 σ, 30 π, 10 δ", "spin": 4, "S²": 6.03, "highest_filled_level_eV": -4.15, "dipole_D": 4.99, "starts_tried": 18}, {"distance_Å": 1.1, "screening": 0.0104, "electrons": "30 σ, 32 π, 8 δ", "spin": 0, "S²": 0.0, "highest_filled_level_eV": -3.92, "dipole_D": 3.62, "next_configuration_eV": 0.15, "starts_tried": 16}, {"distance_Å": 1.2, "screening": 0.00781, "electrons": "30 σ, 32 π, 8 δ", "spin": 0, "S²": 0.0, "highest_filled_level_eV": -3.92, "dipole_D": 3.64, "starts_tried": 15}, {"distance_Å": 1.3, "screening": 0.00576, "electrons": "30 σ, 32 π, 8 δ", "spin": 0, "S²": 0.0, "highest_filled_level_eV": -3.93, "dipole_D": 4.01, "starts_tried": 14}, {"distance_Å": 1.4, "screening": 0.00415, "electrons": "30 σ, 32 π, 8 δ", "spin": 0, "S²": 0.0, "highest_filled_level_eV": -3.92, "dipole_D": 4.53, "starts_tried": 14}, {"distance_Å": 1.5, "screening": 0.00293, "electrons": "30 σ, 32 π, 8 δ", "spin": 0, "S²": 0.0, "highest_filled_level_eV": -3.88, "dipole_D": 5.06, "starts_tried": 14}, {"distance_Å": 1.6, "screening": 0.00201, "electrons": "30 σ, 32 π, 8 δ", "spin": 0, "S²": 0.0, "highest_filled_level_eV": -3.81, "dipole_D": 5.52, "starts_tried": 14}, {"distance_Å": 1.8, "screening": 0.000842, "electrons": "30 σ, 32 π, 8 δ", "spin": 0, "S²": 0.0, "highest_filled_level_eV": -3.59, "dipole_D": 6.23, "starts_tried": 14}, {"distance_Å": 2.0, "screening": 0.000219, "electrons": "30 σ, 32 π, 8 δ", "spin": 0, "S²": 0.0, "highest_filled_level_eV": -3.33, "dipole_D": 6.86, "starts_tried": 15}, {"distance_Å": 2.2, "screening": -9.93e-05, "electrons": "30 σ, 32 π, 8 δ", "spin": 0, "S²": 0.0, "highest_filled_level_eV": -3.11, "dipole_D": 7.59, "next_configuration_eV": 0.27, "starts_tried": 18}, {"distance_Å": 2.4, "screening": -0.00031, "electrons": "31 σ, 31 π, 8 δ", "spin": 2, "S²": 2.01, "highest_filled_level_eV": -2.96, "dipole_D": 6.86, "spin_in_other_methods": {"ωB97M-V": 0, "Hartree–Fock": 4, "MP2": 0, "CCSD(T)": 0}, "next_configuration_eV": 0.33, "starts_tried": 18}]}, "convergence_with_the_basis": [{"distance_Å": 0.4, "r²SCAN_eV": {"double_zeta": 2632.3, "triple_zeta": 2598.7, "quadruple_zeta": 2590.6}, "triple_over_quadruple_in_%": 0.3}, {"distance_Å": 0.8, "r²SCAN_eV": {"double_zeta": 325.7, "triple_zeta": 320.0, "quadruple_zeta": 319.4}, "triple_over_quadruple_in_%": 0.2}, {"distance_Å": 1.4, "r²SCAN_eV": {"double_zeta": 33.87, "triple_zeta": 33.48, "quadruple_zeta": 33.4}, "triple_over_quadruple_in_%": 0.2}, {"distance_Å": 1.8, "r²SCAN_eV": {"double_zeta": 5.572, "triple_zeta": 5.278, "quadruple_zeta": 5.251}, "triple_over_quadruple_in_%": 0.5}], "against_VASP": {"about": "How close VASP's PAW files can come. These are other runs than those above: r²SCAN without spin and with Fermi smearing of 0.3 eV, for the pair and its atoms, so that both codes treat spin and occupations alike. The values are free energies. VASP had its PBE-made files, a cubic box of 11 Å and the stated cutoff. Its error is against PySCF with all electrons, and includes those of its frozen cores, its overlapping spheres, its cutoff and its box, and that of PySCF's basis. The box's reached 3.5% in tests with Cs, at 3 eV. VASP's error is given as a percentage only where the all-electron repulsion is over 3 eV. A null is a run that didn't converge or finish, as VASP's may not where its spheres overlap far.", "values": [{"distance_Å": 0.9, "all_electrons_eV": 214.8, "VASP_eV": {"Si and Ba_sv at 400 eV": 189.2, "Si_sv_GW and Ba_sv_GW at 900 eV": 244.3}, "error_in_%": {"Si and Ba_sv at 400 eV": -11.9, "Si_sv_GW and Ba_sv_GW at 900 eV": 13.7}}, {"distance_Å": 1.0, "all_electrons_eV": 150.6, "VASP_eV": {"Si and Ba_sv at 400 eV": 142.9, "Si_sv_GW and Ba_sv_GW at 900 eV": 166.1}, "error_in_%": {"Si and Ba_sv at 400 eV": -5.1, "Si_sv_GW and Ba_sv_GW at 900 eV": 10.3}}, {"distance_Å": 1.1, "all_electrons_eV": 106.1, "VASP_eV": {"Si and Ba_sv at 400 eV": 104.8, "Si_sv_GW and Ba_sv_GW at 900 eV": 113.0}, "error_in_%": {"Si and Ba_sv at 400 eV": -1.2, "Si_sv_GW and Ba_sv_GW at 900 eV": 6.5}}, {"distance_Å": 1.2, "all_electrons_eV": 73.49, "VASP_eV": {"Si and Ba_sv at 400 eV": 74.46, "Si_sv_GW and Ba_sv_GW at 900 eV": 76.35}, "error_in_%": {"Si and Ba_sv at 400 eV": 1.3, "Si_sv_GW and Ba_sv_GW at 900 eV": 3.9}}, {"distance_Å": 1.3, "all_electrons_eV": 50.05, "VASP_eV": {"Si and Ba_sv at 400 eV": 51.63, "Si_sv_GW and Ba_sv_GW at 900 eV": 51.24}, "error_in_%": {"Si and Ba_sv at 400 eV": 3.2, "Si_sv_GW and Ba_sv_GW at 900 eV": 2.4}}, {"distance_Å": 1.4, "all_electrons_eV": 33.51, "VASP_eV": {"Si and Ba_sv at 400 eV": 35.17, "Si_sv_GW and Ba_sv_GW at 900 eV": 34.04}, "error_in_%": {"Si and Ba_sv at 400 eV": 4.9, "Si_sv_GW and Ba_sv_GW at 900 eV": 1.6}}, {"distance_Å": 1.5, "all_electrons_eV": 22.05, "VASP_eV": {"Si and Ba_sv at 400 eV": 23.58, "Si_sv_GW and Ba_sv_GW at 900 eV": 22.32}, "error_in_%": {"Si and Ba_sv at 400 eV": 7.0, "Si_sv_GW and Ba_sv_GW at 900 eV": 1.2}}, {"distance_Å": 1.6, "all_electrons_eV": 14.21, "VASP_eV": {"Si and Ba_sv at 400 eV": 15.53, "Si_sv_GW and Ba_sv_GW at 900 eV": 14.39}, "error_in_%": {"Si and Ba_sv at 400 eV": 9.3, "Si_sv_GW and Ba_sv_GW at 900 eV": 1.2}}, {"distance_Å": 1.8, "all_electrons_eV": 5.286, "VASP_eV": {"Si and Ba_sv at 400 eV": 6.154, "Si_sv_GW and Ba_sv_GW at 900 eV": 5.391}, "error_in_%": {"Si and Ba_sv at 400 eV": 16.4, "Si_sv_GW and Ba_sv_GW at 900 eV": 2.0}}, {"distance_Å": 2.0, "all_electrons_eV": 1.188, "VASP_eV": {"Si and Ba_sv at 400 eV": 1.731, "Si_sv_GW and Ba_sv_GW at 900 eV": 1.278}}, {"distance_Å": 2.2, "all_electrons_eV": -0.724, "VASP_eV": {"Si and Ba_sv at 400 eV": -0.361, "Si_sv_GW and Ba_sv_GW at 900 eV": -0.631}}]}, "run_times": ["a free atom's levels in PySCF, in r²SCAN and then Hartree–Fock, to choose its frozen core, 2 runs (1 atoms): 2 to 6 s each on 16 vCPUs (AMD EPYC).", "all-electron runs of a free atom in PySCF: a search of its configurations in r²SCAN, and then LDA, PBE0, ωB97M-V, Hartree–Fock, MP2 and CCSD(T), 2 runs (1 atoms): 9 to 113 s each on 16 vCPUs (AMD EPYC).", "all-electron runs of the pair at each distance in PySCF: a search of its configurations in r²SCAN, and then LDA, PBE0, ωB97M-V, Hartree–Fock, MP2 and CCSD(T) (2 atoms): 2,676 s on 32 vCPUs (AMD EPYC).", "a search of the pair's configurations, in all-electron Hartree–Fock in PySCF (2 atoms): 2,839 s on 16 vCPUs (AMD EPYC).", "all-electron r²SCAN single points without spin in PySCF, of the pair and its atoms (2 atoms): 112 s on 16 vCPUs (Intel Xeon)."]}